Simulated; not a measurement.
{"formula": "C22H20CoN6O10", "space_group": "P-1", "property": "effective masses", "method": {"name": "r²SCAN+rVV10 without spin–orbit coupling or phonons, as the bare bands' conductivity masses, averaged over each edge's carriers at 300 K", "program": "The DFT code and BoltzTraP2 26.3.1"}, "notes": ["A carrier's mass is the harmonic mean over directions.", "The distance to the next band is the least at one k-point, among the states within 0.1 eV of the edge.", "A density-of-states mass is that of one band with both spins which would hold as many carriers.", "The moments are held in their order, which a real crystal may have lost at 300 K. Another order, even of nearly the same energy, can halve or double a heavy mass.", "Values are capped at 50 mₑ. A heavier mass is only rough, and the interpolation's noise can make it far too light.", "Coordinates of k are in the reciprocal axes of the conventional cell.", "The remaining notes are on the crystal's structure and ground state.", "Without a U, the gap in r²SCAN+rVV10 of a compound with moments on an open d shell can be several times too narrow.", "r²SCAN+rVV10 can choose the wrong magnetic order, or give one to a crystal that really has none."], "caution": "Some of these results are doubtful; see the notes after them.", "structure": {"cell": {"a": 4.912, "b": 6.427, "c": 18.702, "alpha": 80.95, "beta": 82.6, "gamma": 70.05}, "sites": [["Co", "1a", 0, 0, 0], ["C", "2i", 0.0532, 0.704, 0.1329], ["C", "2i", 0.0635, 0.0785, 0.4984], ["C", "2i", 0.1026, 0.4603, 0.2603], ["C", "2i", 0.1406, 0.6355, 0.2029], ["C", "2i", 0.1155, 0.373, 0.9106], ["C", "2i", 0.187, 0.1208, 0.5589], ["C", "2i", 0.2063, 0.9893, 0.6265], ["C", "2i", 0.2832, 0.9167, 0.1536], ["C", "2i", 0.298, 0.2979, 0.5506], ["C", "2i", 0.3374, 0.0365, 0.68], ["C", "2i", 0.4236, 0.3339, 0.6076], ["O", "2i", 0.0395, 0.6654, 0.7562], ["O", "2i", 0.1648, 0.2692, 0.9734], ["O", "2i", 0.198, 0.4322, 0.3192], ["O", "2i", 0.2039, 0.5333, 0.8834], ["O", "2i", 0.3802, 0.7902, 0.9522], ["N", "2i", 0.1447, 0.8798, 0.1032], ["N", "2i", 0.285, 0.7734, 0.2142], ["N", "2i", 0.4465, 0.2042, 0.6713], ["H", "2i", 0.0817, 0.1833, 0.4475], ["H", "2i", 0.109, 0.6159, 0.8073], ["H", "2i", 0.1233, 0.8509, 0.6381], ["H", "2i", 0.2869, 0.4055, 0.4994], ["H", "2i", 0.3461, 0.6689, 0.9324], ["H", "2i", 0.3867, 0.043, 0.1463], ["H", "2i", 0.3856, 0.7696, 0.2627], ["H", "2i", 0.3569, 0.9345, 0.7324], ["H", "2i", 0.5118, 0.4691, 0.6036], ["H", "2i", 0.5518, 0.7352, 0.9805]], "relaxed_in": "r²SCAN+rVV10", "starting_structure": "a measured one from the Crystallography Open Database"}, "values": {"electron_mass_mₑ": 2.5, "electron_masses_by_direction_mₑ": {"at 13° from [110]": 1.2, "at 3° from [1−10]": 2.6, "normal to the ab plane": "over 50"}, "electron_density_of_states_mass_mₑ": 2.4, "effective_density_of_conduction_states_at_300_K_per_cm3": 9.4e+19, "conduction_bottom_at": "zone-boundary point k = (0, 0.5, 0.5)", "distance_to_the_next_conduction_band_of_its_spin_eV": 0.34, "distance_to_the_conduction_bottom_of_the_other_spin_eV": 0.0, "hole_mass_mₑ": 35, "hole_masses_by_direction_mₑ": {"along a": 12, "at 7° from the normal to the ac plane": "over 50", "normal to the ab plane": "over 50"}, "hole_density_of_states_mass_mₑ": 8.4, "effective_density_of_valence_states_at_300_K_per_cm3": 6.1e+20, "valence_top_at": "zone-boundary point k = (0, 0.5, 0.5)", "distance_to_the_next_valence_band_of_its_spin_eV": 0.0, "distance_to_the_valence_top_of_the_other_spin_eV": 0.52}, "ground_state": {"method": "r²SCAN+rVV10", "program": "dft", "energy_above_hull_meV_per_atom": 177, "magnetic_order": "ferromagnetic", "kind_of_order_is_decided_in_this_method": false}, "notes_on_the_results": {"notes": ["Electrons, whose edge lies at the zone-boundary point k = (0, 0.5, 0.5): 1.20 mₑ at 13° from [110], 2.63 at 3° from [1−10] and 670 normal to the ab plane, with a harmonic mean of 2.47. Their density-of-states mass, that of one band with both spins which would hold as many carriers as all their valleys do, is 2.41 mₑ. At the edge's own wavevector, the next band of its spin lies 0.89 eV higher. Among the states within 0.1 eV of the edge, that vertical distance falls to about 0.34 eV. The other spin's edge lies at about the same level.", "Holes, whose edge lies at the zone-boundary point k = (0, 0.5, 0.5): 12.0 mₑ along a, 470 at 7° from the normal to the ac plane and over 60000 normal to the ab plane, with a harmonic mean of 35.1. Their density-of-states mass, that of one band with both spins which would hold as many carriers as all their valleys do, is 8.37 mₑ. At the edge's own wavevector, the next band of its spin lies 0.11 eV lower. Among the states within 0.1 eV of the edge, that vertical distance falls to zero. The other spin's edge lies about 0.52 eV lower.", "HSE06 puts the valence top at zone-boundary point k = (0.5, 0.5, 0.5), so the holes' masses may differ from these.", "The gap of these bands, 1.23 eV, is well under HSE06's, 2.86, but HSE06 can overstate the gaps of such compounds, so either may be the nearer.", "The remaining notes are on the crystal's structure and ground state.", "Its volume ends 7% smaller than in the measured structure from which it began. The calculation leaves out thermal and zero-point expansion.", "The magnetic order is undecided, since the lowest states are too close to rank with confidence.", "The magnetic order is in doubt, since the runs that ranked the orders may have filled the orbitals differently."], "on_the_method": {"known_error": "We have no test on magnets or on crystals of molecules or on bands as narrow as its holes', whose masses depend strongly on the functional, and whose real carriers often hop as small polarons."}}, "run_times": {"this_property": ["r²SCAN+rVV10 single point with band energies, 6 runs (59 atoms, 70 k-points, spin-polarised): from 41 s (bands at 1 k-point) to 3.6 min (bands at 320 k-points) on 16 vCPUs, summing to 12 min.", "BoltzTraP2, band interpolation and Boltzmann transport (59 atoms, 5 bands, 257 irreducible k-points): 5 s on 4 vCPUs (Intel Xeon).", "Together these used 3.1 vCPU-hours."]}}